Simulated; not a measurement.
{"formula": "CoFeTa4O12", "space_group": "Cmmm", "property": "magnetic ground state among collinear orders", "method": {"name": "r²SCAN+U (U = 2.3 eV on Co and 2.5 eV on Fe)", "program": "dft", "known_error": "On oxides and halides with a U in our tests, it told rightly whether a magnet has a net moment or is an antiferromagnet in 158 of 184, missed measured ordered moments by 0.3 μB on average, and gave an order to 10 of 11 that really have none. Its competing phases and elements may have used one too. Put on one zero, their energies agreed within 0.13 meV per atom in nine of ten, but about one magnetic run in fifty ended in another state."}, "notes": ["The moments are spins alone, and a site's is that within a sphere whose radius is about 0.4 of its atom's shortest bond.", "The values with spin–orbit coupling rest on a further run, with no atom moved and the spins started along c. All the others leave it out.", "In our tests on oxides, the gap in r²SCAN with a U missed measured ones by 0.5 eV on average, and was about as often too wide as too narrow."], "caution": "Some of these results are doubtful; see the notes after them.", "values": {"magnetic_order": "antiferromagnetic", "kind_of_order_is_decided_in_this_method": true, "net_moment_μB_per_formula_unit": 0.0, "site_moments_μB": {"Co": [2.63, -2.63], "Fe": [3.48, -3.48]}, "with_spin_orbit": {"sizes_of_spin_moments_μB": {"Co": 2.63, "Fe": 3.48}}, "without_it_on_the_same_k_points": {"sizes_of_spin_moments_μB": {"Co": 2.63, "Fe": 3.48}}, "list_of_orders": [{"order": "the ground state's order (spins opposed in half of the Co–Co pairs at 4.76 Å, half of the Fe–Fe pairs at 4.76 Å and half of the Co–Fe pairs at 5.69 Å)", "energy_meV_per_magnetic_atom": -2.5}, {"order": "parallel spins", "energy_meV_per_magnetic_atom": 0}, {"order": "spins opposed in none of the Co–Co pairs at 4.76 Å, none of the Fe–Fe pairs at 4.76 Å and half of the Co–Fe pairs at 5.69 Å", "energy_meV_per_magnetic_atom": 0.6}, {"order": "spins opposed in all of the Co–Co pairs at 4.76 Å, all of the Fe–Fe pairs at 4.76 Å and half of the Co–Fe pairs at 5.69 Å", "energy_meV_per_magnetic_atom": 0.6}, {"order": "Co opposed to Fe (spins opposed in none of the Co–Co pairs at 4.76 Å, none of the Fe–Fe pairs at 4.76 Å and all of the Co–Fe pairs at 5.69 Å)", "energy_meV_per_magnetic_atom": 1.1}]}, "structure": {"cell": {"a": 6.718, "b": 6.745, "c": 9.182}, "sites": [["Co", "2a", 0, 0, 0], ["Fe", "2c", 0.5, 0, 0.5], ["Ta", "4k", 0, 0, 0.3302], ["Ta", "4l", 0, 0.5, 0.1685], ["O", "4h", 0.1889, 0, 0.5], ["O", "4i", 0, 0.3119, 0], ["O", "8n", 0, 0.2932, 0.32], ["O", "8o", 0.2046, 0, 0.1769]], "relaxed_in": "r²SCAN+U (U = 2.3 eV on Co and 2.5 eV on Fe)", "starting_structure": "a calculated one from the Materials Project"}, "ground_state": {"method": "r²SCAN+U", "program": "dft", "energy_above_hull_meV_per_atom": 0}, "notes_on_the_results": {"notes": ["By their coarse meshes of k-points, the list's energies can be several meV off.", "Spins are opposed in half of the Co–Co pairs at 4.76 Å and in half of the Fe–Fe pairs at 4.76 Å. The spins form (110) layers 2.4 Å apart, two up and two down.", "This is the lowest state found from nine collinear starts. The list's distances and energies, per Co or Fe atom, are from rougher runs with fewer k-points, on the structure relaxed from parallel spins. With the full k-points, and relaxed only where that promised a gain, this state lies 2.5 meV per Co or Fe atom below parallel spins. Relaxing this order promised next to no gain, so its structure is the one to which the parallel start relaxed. The list leaves out further states, from +0.7 up.", "The electrons with a U may settle in several states, and this is the lowest that a search found in this cell."]}}